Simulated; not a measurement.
{"formula": "RuBiAs", "space_group": "P2_1/c", "property": "band gap", "method": {"name": "HSE06, without phonons or spin–orbit coupling, but for the values that name the coupling", "program": "dft", "known_error": "In our tests HSE06 closed several narrow gaps, of up to 0.3 eV, and an optical one of 0.75 eV. A zero can also be false where the real crystal has a lower symmetry."}, "structure": {"cell": {"a": 6.479, "b": 6.463, "c": 6.546, "beta": 111.65}, "sites": [["Ru", "4e", 0.1991, 0.019, 0.1956], ["Bi", "4e", 0.3558, 0.6277, 0.1335], ["As", "4e", 0.1431, 0.1515, 0.8388]], "relaxed_in": "r²SCAN", "starting_structure": "a calculated one from the Alexandria database"}, "values": {"band_gap_eV": 0.0, "band_gap_with_spin_orbit_eV": 0.0}, "ground_state": {"method": "r²SCAN", "program": "dft", "energy_above_hull_meV_per_atom": 88, "band_gap_eV": 0.0, "band_gap_with_spin_orbit_eV": 0.0, "magnetic_order": "none"}, "notes_on_the_results": {"notes": ["When HSE06 is made self-consistent with spin–orbit coupling, there is still no gap."]}, "run_times": {"this_property": ["HSE06 single point with band energies (12 atoms, 72 k-points, bands at 10 k-points): 43 s on 16 vCPUs (AMD EPYC).", "r²SCAN+SOC single point with band energies (12 atoms, 5×5×5 k-mesh, with a search for the band edges over many further k-points): 24 s on 16 vCPUs (AMD EPYC).", "HSE06+SOC single point with band energies (12 atoms, 72 k-points, bands at 2 k-points): 4.8 min on 32 vCPUs (AMD EPYC).", "Together these used 2.8 vCPU-hours."]}}